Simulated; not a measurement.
{"material": "amorphous Si₅₀K₂₉B₂₁ oxide", "nominal_atomic_percent": {"B": 8.54, "K": 11.79, "O": 59.35, "Si": 20.33}, "how_its_cells_were_made": "The learned potential PET-MAD-S 1.6 cooled 6 melts of about 98 atoms (starting temperature 3900 to 4500 K) at 110 to 120 K/ps, with its pressure corrected to DFT's, to 45% of their starting temperature, and then to 300 K in a few ps. VASP, in r²SCAN+rVV10 without spin, then relaxed each glass's atoms and volume at 0 K. Springs kept the hot anions from pairing. So fast a quench leaves more disorder than a real glass has, and the composition may really crystallise or unmix.", "caution": "Some of these results are doubtful; see the notes after them.", "cell": "Number 1 of 6. One cell's values scatter about the glass's.", "atoms_in_the_cell": {"B": 8, "K": 12, "O": 58, "Si": 20}, "structure": {"method": "A learned potential's quench, last relaxed in r²SCAN+rVV10 by our DFT code.", "cubic_cell_side_angstrom": 11.511, "positions_angstrom": {"B": [[7.25, 3.7, 10.77], [4.78, 10.81, 1.16], [0.77, 2.41, 1.36], [5.11, 4.99, 8.51], [0.37, 5.26, 6.16], [5.49, 10.45, 10.39], [4.61, 11.4, 5.45], [1.61, 11.34, 4.02]], "K": [[9.71, 7.6, 6.94], [9.55, 6.85, 11.31], [10.23, 3.77, 3.88], [2.74, 2.87, 6.64], [6.54, 9.89, 7.13], [6.97, 5.12, 6.1], [11.12, 7.31, 3.18], [2.79, 7.94, 1.66], [4.34, 2.32, 10.47], [8.81, 10.69, 9.54], [6.45, 1.9, 7.73], [6.67, 2.32, 2.46]], "O": [[4.32, 4.93, 9.69], [6.86, 2.64, 10.13], [9.15, 2.72, 6.51], [0.94, 7.95, 7.85], [10.69, 9.36, 0.89], [11.11, 0.02, 11.04], [11.14, 1.68, 1.69], [6.44, 4.27, 0.3], [2.02, 0.55, 2.92], [4.19, 10.0, 5.44], [10.24, 3.2, 8.85], [6.6, 6.81, 10.95], [2.77, 9.42, 9.08], [9.38, 0.58, 4.93], [6.02, 11.1, 9.48], [0.26, 10.57, 8.22], [1.93, 9.98, 4.03], [4.19, 10.02, 2.28], [6.07, 11.21, 1.78], [4.41, 0.74, 6.39], [2.19, 4.72, 11.13], [3.9, 0.42, 0.86], [4.97, 4.09, 7.57], [6.07, 6.03, 8.47], [3.44, 7.18, 7.82], [9.28, 5.82, 2.15], [1.02, 0.42, 5.07], [0.5, 9.1, 10.24], [6.27, 9.16, 3.69], [8.48, 4.39, 10.6], [11.05, 0.96, 6.92], [9.16, 11.5, 1.21], [4.96, 9.98, 11.47], [1.78, 1.74, 0.7], [5.39, 0.12, 4.28], [7.8, 8.12, 8.92], [10.87, 10.04, 5.84], [1.91, 10.29, 6.64], [9.62, 2.15, 11.15], [9.15, 5.22, 7.45], [11.44, 4.02, 6.64], [10.44, 10.38, 3.25], [11.28, 6.02, 5.3], [7.57, 4.41, 3.69], [8.45, 9.05, 2.22], [8.44, 0.23, 7.34], [2.43, 7.93, 5.57], [1.65, 5.6, 6.72], [6.6, 6.29, 2.02], [0.71, 6.39, 1.05], [1.64, 10.5, 0.76], [8.57, 9.48, 4.83], [11.07, 4.45, 11.01], [7.92, 7.08, 4.04], [5.22, 8.36, 9.31], [3.06, 7.18, 10.42], [0.81, 3.73, 1.64], [4.4, 5.85, 0.65]], "Si": [[2.07, 7.13, 6.95], [2.65, 9.53, 5.43], [9.95, 3.89, 7.37], [6.54, 7.31, 9.38], [5.5, 10.47, 3.14], [0.43, 11.12, 6.57], [9.47, 1.11, 6.54], [9.81, 10.55, 4.75], [7.91, 5.76, 2.93], [1.15, 9.33, 8.72], [6.05, 5.81, 0.6], [3.46, 5.65, 10.83], [9.63, 10.09, 1.89], [0.29, 10.11, 11.45], [3.64, 8.05, 9.17], [0.79, 4.94, 0.48], [2.37, 0.35, 1.35], [10.26, 1.0, 0.51], [7.78, 8.62, 3.67], [9.86, 3.58, 10.36]]}}, "density": {"method": "The volume that VASP's r²SCAN+rVV10 gave after the learned potential's quench.", "known_error": "It was 4% from the measured density (root mean square) in 45 oxide glasses and dense films.", "g_per_cm3": 2.23}, "thermal_conductivity": {"method": "Calculated by the harmonic theory of Allen and Feldman, in r²SCAN+rVV10 without spin, by our plane-wave PAW DFT code. That relaxed the cell's atoms again at its volume, to 0.003 eV/Å, and found its force constants by perturbation theory, at 500 eV and Γ. They were interpolated to 4×4×4 wavevectors, with the long-ranged forces of the Born charges. A mode's diffusivity sums its couplings to the others by the heat flux, and we gave that sum's delta function a Gaussian's standard deviation of 1.4 meV, which is four spacings of the lower half of the modes. The modes have Bose–Einstein statistics, and the structure is frozen at every temperature. Anharmonicity, the long free paths of sound waves, any electrons' heat and a film's interfaces are left out.", "known_error": "It usually reads low, and it failed its check on films. For about 55 bulk oxide glasses at room temperature, it gave a median 0.8 of the measured value, and 0.65 to 1.1 for eight in ten. About a quarter of those were measured as diffusivities, which we multiplied by our own heat capacities. For 19 oxide and nitride films the median was 0.8 too, but that range was 0.5 to 1.6, and it predicted the changes between one laboratory's films no better than assuming none. In–Zn and In–Ga–Zn oxides read 0.45 to 0.75, and no oxide of Hf or Zr could be checked. Other temperatures are nearly unchecked, and the cold values can be much lower still, as Si₃N₄'s was at 100 K.", "cautions": ["Some of these results are doubtful; see the notes after them."], "at_300_k_w_per_m_k": 0.555, "along_x_y_and_z_at_300_k_w_per_m_k": [0.578, 0.511, 0.576], "by_temperature_w_per_m_k": {"100 K": 0.319, "150 K": 0.408, "200 K": 0.47, "250 K": 0.518, "300 K": 0.555, "400 K": 0.608, "500 K": 0.643, "600 K": 0.667}, "notes_on_the_results": {"cautions": ["In this cell, some interpolated modes away from Γ are imaginary, and are left out."]}}, "dielectric_response": {"method": "Perturbation theory in r²SCAN+rVV10 by our DFT code, on a shifted 2×2×2 mesh, with the ions' part from the harmonic modes at Γ. One soft mode can dominate that part in a cell.", "known_error": "These weren't themselves checked against measurements. In 356 oxide cells both constants were a median 2% above those of a method in VASP, whose static constant erred by about 25% against measured oxides. That one was 1.6 to 1.8 times too high for five of nine films with much La or Zr, and only 0.4 to 0.6 of the four highest measured constants, those of Nb₂O₅, SrTa₂O₆, LaLuO₃ and a bismuth borate.", "electronic_dielectric_constant": 2.18, "static_dielectric_constant": 5.88, "mean_born_charges_e": {"B": 1.97, "K": 1.17, "O": -1.56, "Si": 3.04}}, "notes_on_the_results": {"caution": ["In this cell, as last relaxed in r²SCAN+rVV10 by our DFT code, boron has only two neighbours within 2 Å at 1 of 8 sites. The learned potential's fast quench often leaves such atoms, which a real glass needn't have. In r²SCAN+rVV10, cells with them typically have a harmonic mode at 1,800 to 2,100 cm⁻¹, which cells without them lack."]}, "run_times": ["r²SCAN+rVV10 relaxation, perturbation theory with a field and Allen–Feldman sums in our DFT code (98 atoms): 459 s on 16 vCPUs (AMD EPYC)."]}